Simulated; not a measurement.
{"formula": "Ba2RhO3F", "space_group": "P4/nmm", "property": "band gap", "method": {"name": "HSE06, without phonons or spin–orbit coupling, but for the values that name the coupling", "program": "dft", "known_error": "In our tests on 13 compounds of Ru, Rh or Os without moments, to which it gave under 2.3 eV, HSE06's gap was always wider than the measured one, by 0.35 eV on average."}, "structure": {"origin_choice": 2, "cell": {"a": 4.052, "c": 13.689}, "sites": [["Ba", "2c", 0.25, 0.25, 0.1063], ["Ba", "2c", 0.25, 0.25, 0.3777], ["Rh", "2c", 0.25, 0.25, 0.7696], ["O", "2c", 0.25, 0.25, 0.9141], ["O", "4f", 0.75, 0.25, 0.2531], ["F", "2c", 0.25, 0.25, 0.58]], "relaxed_in": "r²SCAN", "starting_structure": "a calculated one from the Open Quantum Materials Database"}, "values": {"band_gap_eV": 1.55, "gap_type": "indirect", "valence_top_at": "A", "conduction_bottom_at": "Γ", "least_direct_gap_eV": 2.16, "least_direct_gap_at": "Γ", "band_gap_with_spin_orbit_eV": 1.56}, "ground_state": {"method": "r²SCAN", "program": "dft", "energy_above_hull_meV_per_atom": 58, "band_gap_eV": 0.05, "magnetic_order": "none"}, "notes_on_the_results": {"notes": ["The gap with spin–orbit coupling is HSE06's, plus the 0.01 eV that the coupling adds to the gap in r²SCAN on this structure."]}, "run_times": {"this_property": ["HSE06 single point with band energies (14 atoms, 98 k-points, bands at 2 k-points): 22 s on 16 vCPUs (AMD EPYC).", "r²SCAN+SOC single point with band energies (14 atoms, 128 k-points, with a search for the band edges over many further k-points): 16 s on 16 vCPUs (AMD EPYC).", "Together these used 10 vCPU-minutes.", "Of these, the runs added for a study of the band edges with spin–orbit coupling (methods run: r²SCAN+SOC) used 4.3 vCPU-minutes.", "A calculation may also rest on runs that weren't added for it."]}}